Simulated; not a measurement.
{"formula": "Ca3SbP", "space_group": "Cm", "property": "Bader charges", "method": {"name": "r²SCAN+rVV10, with Bader's analysis of the density", "program": "our DFT code", "known_error": "In our tests on over 100 crystals, our DFT code's and VASP's mean charges of an element differed by 0.01 e in the median, and by about 0.3 e at most, in perchlorates, where our DFT code's match a calculation with all the electrons."}, "notes": ["Sites are numbered by element in the order of the structure's list, and are given only where an element's atoms differ by 0.05 e or more.", "A Bader charge is not an oxidation state: in a salt it's usually smaller, and in an alloy it also counts how the atoms share the space.", "Our own script averages the atoms' charges, and gives any maximum of the density on a bond between two like atoms of a non-metal or metalloid to those atoms.", "The values leave out spin–orbit coupling.", "The remaining notes are on the crystal's structure and ground state.", "Without spin–orbit coupling, a narrow gap in r²SCAN+rVV10 of a compound of Sb, Te, Hg or Tl can be too wide as well as too narrow."], "caution": "The crystal's structure or ground state is in some doubt; see the notes after the results.", "structure": {"cell": {"a": 18.086, "b": 4.555, "c": 7.541, "beta": 92.6}, "sites": [["Ca", "2a", 0, 0, 0], ["Ca", "2a", 0.0518, 0, 0.5296], ["Ca", "2a", 0.298, 0, 0.0839], ["Ca", "2a", 0.3776, 0, 0.5648], ["Ca", "2a", 0.6505, 0, 0.9342], ["Ca", "2a", 0.7076, 0, 0.4175], ["Sb", "2a", 0.2231, 0, 0.7076], ["Sb", "2a", 0.8806, 0, 0.2863], ["P", "2a", 0.1419, 0, 0.2011], ["P", "2a", 0.51, 0, 0.7598]], "relaxed_in": "r²SCAN+rVV10", "starting_structure": "a calculated one from the Alexandria database"}, "values": {"mean_charges_e": {"Ca": 1.41, "Sb": -2.09, "P": -2.14}, "charges_of_unlike_sites_e": {"Ca1": 1.44, "Ca2": 1.44, "Ca3": 1.38, "Ca4": 1.4, "Ca5": 1.4, "Ca6": 1.41, "Sb1": -2.05, "Sb2": -2.13}, "mean_basin_volumes_Å3": {"Ca": 16.2, "Sb": 59.2, "P": 47.3}}, "ground_state": {"method": "r²SCAN+rVV10", "program": "our DFT code", "energy_above_hull_meV_per_atom": 60, "magnetic_order": "none"}, "notes_on_the_results": {"notes": ["The remaining notes are on the crystal's structure and ground state.", "The crystal lies 60 meV per atom above another structure of this formula, one from Alexandria in space group Pnma."]}, "run_times": {"this_property": ["Our DFT code, r²SCAN+rVV10 single point with Bader charges (10 atoms, 120 k-points): 1.8 min on 4 vCPUs (Intel Xeon)."]}}